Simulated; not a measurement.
{"formula": "Gd", "space_group": "P6_3/mmc", "property": "relaxed structure and ground state", "method": {"name": "revPBE+D3", "program": "dft", "in_general": "The crystal is relaxed with density functional theory in a plane-wave PAW code, using revPBE+D3, with spin. That is revPBE, a GGA functional, with the D3(BJ) correction for dispersion forces. DFT starts from a learned potential's guess (PET-MAD or PET-OMat) where that lies near the starting structure, and from the starting structure too where the guess goes far. A few collinear magnetic orders are tried wherever a moment survives, and the relaxation keeps the starting symmetry unless such an order lowers it. All this is at 0 K, for perfectly ordered crystals, without zero-point energy, spin–orbit coupling or a Hubbard U."}, "structure": {"cell": {"a": 3.517, "c": 5.637}, "sites": [["Gd", "2c", "1/3", "2/3", 0.25]], "relaxed_in": "revPBE+D3", "starting_structure": "a measured one from the Crystallography Open Database", "before_relaxation": {"space_group": "P6_3/mmc", "cell": {"a": 3.636, "c": 5.783}, "sites": [["Gd", "2c", "1/3", "2/3", 0.25]]}}, "values": {"volume_Å3_per_atom": 30.2, "density_g_per_cm3": 8.65, "formation_energy_eV_per_atom": 0.0, "band_gap_eV": 0.0, "magnetic_order": "antiferromagnetic", "net_spin_moment_μB_per_formula_unit": 0.0, "largest_atomic_spin_moment_μB": 7.25}, "measured": ["Measured at an unlisted temperature: a = 3.636 Å and c = 5.783 Å (Spedding et al., Acta Crystallographica, 1956; COD 9010991). The relaxed volume is 8.8% smaller."], "notes_on_the_results": {"notes": ["Relaxed Gd: space group P6_3/mmc, 2 atoms in the primitive cell, 30.20 Å³ per atom, 8.65 g/cm³", "Neighbours: Gd has 12 Gd (6 at 3.47 and 6 at 3.52 Å) [anticuboctahedron].", "Formation energy: 0.000 eV per atom, from hcp Gd (space group P6_3/mmc, antiferromagnetic in revPBE+D3, unlike the real metal).", "Magnetism: antiferromagnetic, with no net moment. Spins are opposed in all of the Gd–Gd pairs at 3.47 Å and in none at 3.52 Å. The spins form alternating (001) layers, 2.8 Å apart. The moments within atomic spheres, whose radii are about 0.4 of each atom's shortest bond and so grow with it, are Gd ±7.25 μB.", "This is the lowest state found from seven collinear starts. On the structure relaxed from parallel spins, rougher runs with fewer k-points give the states these energies in meV per Gd, by the share of Gd–Gd pairs that are opposed: this order (all at 3.50 Å, none at 3.55 Å and all at 4.99 Å), −15.5; parallel, 0; 1/3 at 3.50 Å, 2/3 at 3.55 Å and all at 4.99 Å, +0.1; half at 3.50 Å, 2/3 at 3.55 Å and half at 4.99 Å, +3.2. With each relaxed and with the full k-points, this state lies 18.6 meV per Gd below parallel spins. The list leaves out further states, from +3.7 up.", "Band gap (revPBE+D3): none, so it is a metal. The density of states at the Fermi level, averaged over about 0.1 eV, is 1.31 per eV per atom."]}, "run_times": {"this_calculation": ["revPBE+D3 single point, 8 runs (spin-polarised): from 4 s (2 atoms, 196 k-points) to 73 s (4 atoms, 576 k-points, light settings) on 4 vCPUs, summing to 4.8 min.", "revPBE+D3 relaxation, 4 runs (2 atoms, spin-polarised, 4 steps): from 30 s (1,764 k-points) to 3.0 min (4,332 k-points) on 4 vCPUs, summing to 5.4 min.", "revPBE+D3 single point with band energies (2 atoms, 4,332 k-points, bands at 300 k-points, spin-polarised): 50 s on 4 vCPUs (AMD EPYC).", "s-dftd3, D3 dispersion energies at several volumes (2 atoms): 1 s on 4 vCPUs (AMD EPYC).", "Together these used 44 vCPU-minutes."]}}